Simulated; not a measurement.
{"formula": "Mg2Au8Ga", "space_group": "Immm", "property": "plasma frequency and Fermi velocity", "method": {"name": "r²SCAN", "program": "The DFT code and BoltzTraP2 26.3.1", "known_error": "In our tests on 28 metals, its plasma frequencies missed the measured ones by 13% in the median and were mostly too high, most of all in the magnets Fe and FeSn, at 1.7 and 2.6 times the measured."}, "notes": ["BoltzTraP2 interpolated the bands from 1178 irreducible k-points. The sums over the Fermi surface are at 300 K, without spin–orbit coupling. The plasma frequency is Drude's, unscreened. All electrons are taken to have one mean free path λ, which isn't calculated. Correlations that make electrons heavier are left out."], "structure": {"cell": {"a": 4.6, "b": 6.246, "c": 13.521}, "sites": [["Mg", "4i", 0, 0, 0.1892], ["Au", "4g", 0, 0.2363, 0], ["Au", "4j", 0.5, 0, 0.3168], ["Au", "8l", 0, 0.2743, 0.3643], ["Ga", "2c", 0.5, 0.5, 0]], "relaxed_in": "r²SCAN", "starting_structure": "a calculated one from the Alexandria database"}, "values": {"plasma_frequency_eV": 6.47, "rms_fermi_velocity_1e5_m_per_s": 10.6, "resistivity_times_mean_free_path_1e-16_ohm_m2": 12.9, "lowest_plasma_frequency_eV": 5.41, "highest_plasma_frequency_eV": 7.26, "resistivity_times_mean_free_path_along_best_axis_1e-16_ohm_m2": 10.4, "resistivity_times_mean_free_path_along_worst_axis_1e-16_ohm_m2": 17.9}, "ground_state": {"method": "r²SCAN", "program": "dft", "energy_above_hull_meV_per_atom": 32, "magnetic_order": "none"}, "notes_on_the_results": {"notes": ["The plasma frequency is 7.26 eV along a, 6.62 along b and 5.41 along c, with a root mean square of 6.47. On their own k-mesh, these sums have 0.25 states per eV and atom at the Fermi level.", "The resistivity times λ is 10.4 × 10⁻¹⁶ Ω m² along a, 12.5 along b and 17.9 along c, with a harmonic mean of 12.9."]}, "run_times": {"this_property": ["r²SCAN single point with band energies, 8 runs (11 atoms, 240 k-points): from 12 s (bands at 77 k-points) to 28 s (bands at 320 k-points) on 16 vCPUs, summing to 2.8 min.", "BoltzTraP2, band interpolation and Boltzmann transport, 4 runs (11 atoms, 6 bands): from 15 s (454 irreducible k-points) to 21 s (1,178 irreducible k-points) on 4 vCPUs (AMD EPYC), summing to 71 s.", "Together these used 50 vCPU-minutes."]}}